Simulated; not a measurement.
{"property": "binding of a point defect to a dislocation", "host": "GaAs", "host_structure": "zinc-blende", "dislocation": "30° Shockley partial", "burgers_vector": "1/6⟨112⟩, 2.31 Å long", "line": "⟨110⟩", "glide_plane": "{111}", "core": "Ga core", "form": "glide set, with its core atoms paired along the line", "defect": "Bi in place of As", "series": ["Substitutes for As, and its vacancy, at the 30° Shockley partial (Ga core) in GaAs, by defect", "Bi in place of As at the dislocations of GaAs, by dislocation"], "definition": "The defect's energy in the perfect crystal less that at its best place found at the core, each over the same cell without it, so that a positive value means attraction. The defect is defined by the atoms added and removed, and may take any shape. The main value has the Fermi level at the middle of each method's own gap, and on each side the charge that HSE06 makes stable there, among those found. The cores' own bands keep their filling.", "cell": "A periodic cell of 576 atoms, 16.0 Å long along the line, has two straight dislocations of opposite sign, joined by a ribbon of intrinsic stacking fault. Each lies 19 Å from the nearest other, and the cell was strained to cancel its mean stress, except along the line. The two cores are chemically unlike, and can carry opposite charges, which shifts each one's electrostatic potential. One dislocation takes the defect.", "method": "Plane-wave PAW DFT in our DFT code, at 0 K, with no vibrations or spin–orbit coupling. Every run has a cutoff of 330 eV (the middle of its fade, and below the program's default for many elements), with our DFT code's larger frozen core for As, and Gaussian smearing of 0.01 eV. r²SCAN relaxed the structures, at its own lattice. The values in HSE06 and a dielectric-dependent r²SCAN hybrid (8.6% exact exchange, which is 1/ε∞ in r²SCAN) are single points on those. Each supercell's energy follows our DFT code's search for lower electronic states, magnetic ones included. The reference is a perfect supercell of 576 atoms with the same length along the line. Forces are under 0.02 eV/Å, at the k-point (¼, ¼, ¼). Charged cells have Kumagai and Oba's correction, with r²SCAN's static permittivity (a mean of 13.7), and the two cells are aligned by the potential at the atoms farthest from the cores. A charge counts only where our own test finds its carriers bound to the defect, and not spread through the cell or along a core. A carrier that only a hybrid's own relaxation would trap is missed.", "search": "At the core the learned potential PET-MAD made 68 relaxations, from unlike sites and from random leaps. At each charge of the main search another learned potential relaxed 48 starts. DFT relaxed 18 structures: the lowest of those and some sites picked for their strain or bonding, and at other charges its own lowest and some with a bond opened. The perfect crystal was searched likewise, with 3 in DFT.", "known_errors": "This kind of calculation missed its small check against measurements. In Si, r²SCAN binds neutral O 44% and neutral B 90% more strongly than measured, and neutral Au 53% more weakly, though measurements average over sites. A weaker check of sites, mostly against images of nitride alloys, passed with 9 of 10: in eight cases in GaN, AlN and diamond (four from one experiment) r²SCAN puts the solute on the observed side of the core, as its size alone would, and in GaN it picks the dislocation that gathers more Al, but not the one that gathers more Mg. Binding energies in other hosts, and the charge levels, are unchecked. In 15 repeats, a cell with 1.8 times the atoms changed r²SCAN's binding by 0.025 eV (3%) on average, and by up to 0.08 eV (20%) for a charged dopant in GaAs. In 5, a longer line changed it by 0.016 eV (1%) on average. In 29 random cases, two searches from different seeds, one twice as wide and neither with exchanges of atoms, gave main values within 0.05 eV in 25. For a vacancy and an interstitial in SiC they differed by 0.6 and 0.7 eV (19 and 66%). In 6 cases the energy at some charge differed by over 0.1 eV, so the other charges and the levels are less sure. On 67 bindings in 14 semiconductors, r²SCAN in VASP differed by 0.024 eV (2%) on average, and at most by 0.18 eV (43%), for Cu in InP. That leaves out five in which VASP ended in another spin state, and those in which it gave no value. In 58 tests of r²SCAN, PBEsol and RPBE on small cells, these settings gave forces within 0.5% of those at 600 eV with the default cores.", "charge": {"at_the_core": 0, "in_the_perfect_crystal": 0}, "binding_energy_eV": {"r²SCAN": 0.36, "HSE06": 0.35, "dielectric-dependent r²SCAN hybrid": 0.36}, "agreement": "All find attraction. They span 0.01 eV, or 3% of their mean size.", "by_charge": {"+2": {"r²SCAN at the core": "4 Ga at 2.67–2.74 Å, 0.0 μB, but not stable while the clean core is neutral, so the core itself may hold these carriers", "r²SCAN in the perfect crystal": "leaves holes in a band"}, "+1": {"r²SCAN at the core": "4 Ga at 2.63–2.72 Å, 1.0 μB, but not stable while the clean core is neutral, so the core itself may hold these carriers", "r²SCAN in the perfect crystal": "not calculated"}, "0": {"r²SCAN at the core": "4 Ga at 2.63–2.74 Å, 0.0 μB", "r²SCAN in the perfect crystal": "4 Ga at 2.64 Å, 0.0 μB", "binding_eV": {"r²SCAN": 0.36, "HSE06": 0.35}}, "−2": {"r²SCAN at the core": "changes the other dislocation's bonds, probably by passing carriers to it", "r²SCAN in the perfect crystal": "leaves electrons in a band"}}, "charge_levels": {"about": "Transitions between the charges that count, in eV above the perfect crystal's valence edge, so with no shallow, hydrogen-like ones. HSE06 has only the charges that r²SCAN makes stable, or nearly so, in or near its gap, at the core or in the crystal. The core's are given only within the window in which the clean core stays neutral, as judged by the clean array's bands and by opening a bond to trap two carriers.", "r²SCAN": {"crystal's_gap": 0.96, "in_the_perfect_crystal": "none found", "window": [0.18, 0.88], "at_the_core": "none found", "binding_eV_with_the_Fermi_level_at_the_window's_ends": [0.36, 0.36]}, "HSE06": {"crystal's_gap": 1.36, "in_the_perfect_crystal": "none found", "window": [0.42, 1.27], "at_the_core": "none found", "binding_eV_with_the_Fermi_level_at_the_window's_ends": [0.35, 0.35]}}, "by_place": {"about": "r²SCAN's binding at each unlike place that it relaxed, with the charge 0 there and in the perfect crystal. It leaves out 1 where the defect didn't hold that charge or the other dislocation changed, which may be lower.", "columns": ["x from the core's middle (Å)", "y", "the clean site's volume (% over the crystal's)", "nearest atoms", "binding (eV)"], "rows": [[-0.4, -3.5, 4.4, "4 Ga at 2.63–2.74 Å", 0.36], [-0.5, -3.5, 5.6, "4 Ga at 2.63–2.74 Å", 0.35], [1.9, -0.3, 9.2, "4 Ga at 2.66–2.70 Å", 0.27], [8.8, -10.2, 0.1, "4 Ga at 2.64–2.65 Å", 0.01, "between the dislocations"], [2.2, -0.4, 0.6, "4 Ga at 2.62–2.66 Å", -0.03], [-1.1, 6.4, -2.5, "4 Ga at 2.61–2.63 Å", -0.2]]}, "structures_in_r²SCAN": {"about": "Of the main states. Atoms are given in Å from the guest, with z along the line, and at the core y normal to {111}. The crystal's nearest neighbours are 2.45 Å apart. A Löwdin charge depends on its basis, and suits only a comparison of the two places.", "clean_core": {"period_ang": 8.02, "in_8.02_ang_of_line": {"rings_of_3_4_5_or_7_atoms": {"5": 3}, "atoms_without_their_four_usual_neighbours": {"Ga bonded to 3 As and 1 Ga": 2}}, "shortest_and_longest_bonds_ang": {"Ga–As": [2.41, 2.56], "Ga–Ga": [2.48, 2.48]}, "least_and_greatest_bond_angle_deg": [88, 129]}, "at_the_core": {"ang_from_the_core's_middle": 3.5, "side": "away from the extra half-plane (stretched)", "clean_site's_Voronoi_volume_percent_over_the_crystal's": 4.4, "clean_site's_neighbours": {"Ga": 4}, "electron's_potential_energy_at_the_clean_site_over_the_far_atoms'_eV": 0.03, "nearest_atoms": "4 Ga at 2.63–2.74 Å", "ang_off_its_site": 0.07, "host_atoms_that_moved_over_0.3_bonds": 0, "Lowdin_charge_e": 0.18, "moment_added_to_the_cell_muB": 0.0, "atoms": ["Bi 0.00 0.00 0.00", "Ga -1.36 0.81 2.09", "Ga -0.05 -2.68 0.16", "Ga 2.55 0.76 0.55", "Ga -1.43 0.80 -2.19", "As 3.56 -0.14 -1.51", "As -1.47 3.23 1.63", "As -0.04 -0.03 -4.00", "As 1.12 -3.43 -1.83", "As -0.04 -0.03 4.10", "As -3.65 -0.11 1.97", "As -2.41 -3.42 0.07", "As 1.12 -3.43 2.23", "Ga 2.32 0.75 -3.47", "As -3.69 -0.13 -2.09", "Ga 0.57 4.18 0.53", "As 2.74 3.17 0.95", "As -1.68 3.20 -2.42", "As 3.55 -0.15 2.58"]}, "in_the_perfect_crystal": {"nearest_atoms": "4 Ga at 2.64 Å", "ang_off_its_site": 0.0, "host_atoms_that_moved_over_0.3_bonds": 0, "Lowdin_charge_e": 0.2, "moment_added_to_the_cell_muB": 0.0, "relaxation_volume_from_the_cell's_pressure_ang3": 15.7, "atoms": ["Bi 0.00 0.00 0.00", "Ga -1.25 0.88 2.15", "Ga -1.25 0.88 -2.15", "Ga 0.00 -2.64 0.00", "Ga 2.49 0.88 0.00", "As 0.00 0.00 4.05", "As 0.00 0.00 -4.05", "As 3.52 0.00 2.03", "As 1.17 -3.32 2.03", "As 3.52 0.00 -2.03", "As 1.17 -3.32 -2.03", "As 2.35 3.32 0.00", "As -2.35 -3.32 0.00", "As -3.52 0.00 -2.03", "As -1.18 3.32 -2.03", "As -1.18 3.32 2.03", "As -3.52 0.00 2.03"]}}, "run_times": ["r²SCAN relaxation of the host alone in the dipole's cell, with a search for lower electronic states, in our DFT code (576 atoms): 48 s on one H200.", "a search of a defect's sites and shapes, with the learned potential PET-MAD, 2 runs (576 atoms): 198 to 246 s each on 16 vCPUs (AMD EPYC).", "r²SCAN relaxation of the defect in the dipole's cell, with a search for lower electronic states, in our DFT code, 18 runs (576 atoms): 47 to 330 s each on one H100.", "relaxations with a learned potential, and not DFT, 7 runs (576 atoms): 4 to 11 s each on one shared H100.", "r²SCAN relaxation of the host after the guest has left, in the dipole's cell, with a search for lower electronic states, in our DFT code (576 atoms): 77 s on one H100.", "HSE06 single point of the defect in the dipole's cell, with a search for lower electronic states, in our DFT code, 2 runs (576 atoms): 100 to 101 s each on one H100.", "HSE06 single point of the host alone in the dipole's cell, with a search for lower electronic states, in our DFT code (576 atoms): 93 s on one H100.", "r²SCAN relaxation of carriers that the clean core traps, in the dipole's cell, with a search for lower electronic states, in our DFT code, 2 runs (576 atoms): 45 to 261 s each on one H200.", "HSE06 single point of carriers that the clean core traps, in the dipole's cell, with a search for lower electronic states, in our DFT code (576 atoms): 93 s on one H200.", "dielectric-dependent r²SCAN hybrid single point of the defect in the dipole's cell, with a search for lower electronic states, in our DFT code (576 atoms): 130 s on one H100.", "dielectric-dependent r²SCAN hybrid single point of the host alone in the dipole's cell, with a search for lower electronic states, in our DFT code (576 atoms): 113 s on one H200.", "r²SCAN relaxation of the host alone in the perfect supercell, with a search for lower electronic states, in our DFT code (576 atoms): 41 s on one H100.", "r²SCAN relaxation of the defect in the perfect supercell, with a search for lower electronic states, in our DFT code, 3 runs (576 atoms): 45 to 57 s each on one H200.", "HSE06 single point of the defect in the perfect supercell, with a search for lower electronic states, in our DFT code (576 atoms): 88 s on one H200.", "HSE06 single point of the host alone in the perfect supercell, with a search for lower electronic states, in our DFT code (576 atoms): 87 s on one H200.", "dielectric-dependent r²SCAN hybrid single point of the defect in the perfect supercell, with a search for lower electronic states, in our DFT code (576 atoms): 126 s on one H100.", "dielectric-dependent r²SCAN hybrid single point of the host alone in the perfect supercell, with a search for lower electronic states, in our DFT code (576 atoms): 114 s on one H200."]}